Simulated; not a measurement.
{"reaction": "AlH3(NMe3) → AlH(NMe3) + H2", "what": "Reductive elimination of H–H from trihydrido(trimethylamine)aluminium, in the gas", "ligands": {"NMe3": "trimethylamine"}, "about": "Each species is calculated as one uncharged molecule in vacuum, in its lowest form found, whatever its form in a real solid, liquid or vapour. Molecules are chosen to fill series, and some have never been made.", "method": {"program": "The DFT code, in Gaussian basis sets, with all electrons and scalar relativity (X2C).", "structures": "Shapes, conformers and spins were searched with the learned potential OrbMol-v2. The lowest few of each spin were then relaxed in PBE0-D3(BJ), which also gave the harmonic vibrations. That used x2c-TZVPPall on C and H, and the energies' basis on other atoms.", "energies": "Single points on those structures, each with a search for lower electronic states, in x2c-TZVPPall (quadruple zeta from K on) with added diffuse functions, and with no counterpoise correction. Open shells are unrestricted, and so is a singlet where that lowers it. Each species has the spin that is lowest in ωB97M-V, which is the main method. ωB97M(2) is a double hybrid.", "CCSD(T)": "On restricted Hartree–Fock orbitals, in x2c-TZVPPall, plus MP2's change on going to x2c-QZVPPall with added diffuse functions. Hf to Hg instead have cc-pwCVTZ-PP and cc-pwCVQZ-PP, with core potentials. The valence is correlated, with any shells just under it, and the rest is frozen. It isn't extrapolated to a complete basis.", "thermal_terms": "An ideal gas at 1 bar, of rigid rotors with PBE0-D3(BJ)'s unscaled harmonic vibrations. The entropy of modes under about 100 cm⁻¹ is damped by Grimme's formula. Only one conformer counts, so entropies and free energies of floppy molecules are rough. All the methods share these terms, and the spin–orbit shift.", "charges_and_bond_orders": "Intrinsic charges and spin populations come from the DFT code's own form of intrinsic atomic orbitals, and bond orders are Wiberg–Mayer indices in similar orbitals.", "spin_orbit_coupling": "Only degenerate radicals' first-order lowering is counted, from their PBE0 orbitals, or for a free atom from the DFT code's built-in PBE atom."}, "check_against_measurements": "This reaction counts as unchecked, as the check had too few cases like it. On 16 measured enthalpies of reductive elimination (of H2, CH4, SiH4 or a halogen, mostly from groups 13 and 14), ωB97M-V is off by a mean of 11 kJ/mol (3.7%), and passes the marks that were set beforehand.", "check_of_the_search": "Of 139 random reactions that were searched again, with 2.5 times the effort and other random starts, 0 of 263 species and 2 of 32 saddles came out over 4 kJ/mol lower. The largest fall in a barrier was 41 kJ/mol (13%). The reaction enthalpies moved by a mean of 0.1 kJ/mol (0.04%). That leaves out 1 whose repeat hadn't ended.", "products_less_reactants": {"enthalpy_at_298_K_kJ_per_mol": {"ωB97M-V": 187.2, "PBE0-D3(BJ)": 188.1, "r²SCAN-D4": 198.8, "ωB97M(2)": 189.3, "CCSD(T)": 185.8}, "agreement": "The 5 values agree on its sign. They span 13 kJ/mol, or 7% of ωB97M-V's.", "its_parts_kJ_per_mol": {"ωB97M-V electronic energy": 194.7, "spin–orbit shift": 0.0, "PBE0-D3(BJ) zero-point energy": -15.1, "heating to 298 K": 7.7}, "PBE0-D3(BJ)_entropy_at_298_K_J_per_mol_K": 137, "ωB97M-V_Gibbs_energy_at_1_bar_kJ_per_mol": {"298 K": 147, "500 K": 119, "700 K": 91}, "D3(BJ)_dispersion's_part_of_PBE0's_value_kJ_per_mol": 2.3}, "barrier": {"path": "One step, in the reactant's spin, in which a hydrogen moves from the centre to the ligand, which leaves. No other mechanism was searched, and one may be faster.", "search": "It's the lowest found in 16 tries with the learned potential OrbMol-v2, refined in PBE0-D3(BJ). Only the potential's own saddle, which lies close by, was followed downhill to both sides.", "check_against_measurements": "This reaction counts as unchecked, as the check had too few cases like it. A check on 9 measured activation energies (of β-hydride elimination from alkyls of B, Al and Ga, and of the decay of SiH4, Si2H6 and GeH4) missed its marks, as only 5 gave a saddle in PBE0. With ωB97M-V added for such saddles, 9 of the same cases give one, and ωB97M-V is off by a mean of 10 kJ/mol (6.3%), and most on Si2H6, whose saddle lies under its products. Its changes between like molecules are 83% off, and too few are clear for a verdict.", "from_the_separate_reactants_to_the_saddle_without_tunnelling": {"enthalpy_at_298_K_kJ_per_mol": {"ωB97M-V": 274.1, "PBE0-D3(BJ)": 254.7, "r²SCAN-D4": 250.6, "ωB97M(2)": 281.5, "CCSD(T)": 268.7}, "agreement": "The 5 values agree on its sign. They span 31 kJ/mol, or 11% of ωB97M-V's.", "its_parts_kJ_per_mol": {"ωB97M-V electronic energy": 281.9, "spin–orbit shift": 0.0, "PBE0-D3(BJ) zero-point energy": -7.6, "heating to 298 K": -0.2}, "PBE0-D3(BJ)_entropy_at_298_K_J_per_mol_K": 14, "ωB97M-V_Gibbs_energy_at_1_bar_kJ_per_mol": {"298 K": 270, "500 K": 268, "700 K": 265}, "D3(BJ)_dispersion's_part_of_PBE0's_value_kJ_per_mol": -0.1}, "saddle_in_PBE0-D3(BJ)": {"imaginary_wavenumber_cm⁻¹": 1228, "breaking": [{"bond": "Al–H", "length_Å": 1.81, "order": 0.74}, {"bond": "Al–H", "length_Å": 1.608, "order": 0.73}], "forming": [{"bond": "H–H", "length_Å": 1.208, "order": 0.23}], "moving_hydrogen's_intrinsic_charge_e": -0.1, "centre's_intrinsic_charge_e": 0.08, "atoms_Å": "Al 0.000 0.000 0.000; H -1.025 0.691 -1.000; H -0.298 -1.392 0.747; H -1.365 -0.835 0.846; C -1.213 2.120 1.647; N 0.028 1.334 1.578; C 0.221 0.597 2.834; C 1.164 2.245 1.370; H -1.385 2.607 0.689; H -1.140 2.877 2.436; H -2.046 1.449 1.843; H 0.323 1.294 3.672; H -0.638 -0.052 2.998; H 1.118 -0.016 2.757; H 1.040 2.773 0.425; H 1.220 2.977 2.184; H 2.088 1.670 1.332"}}, "rates": {"method": "Transition-state theory for this one path, with no tunnelling or recrossing. It's capped where the step or its reverse would outrun the collisions of hard spheres 5 Å across. It's the forward rate alone, in the high-pressure limit, so a small molecule at a reactor's pressure can be far slower, and a surface far faster. The rates aren't checked against measurements, and an error of 10 kJ/mol changes one 8-fold at 300 °C. The methods share their entropies, whose error can be tenfold too, and isn't in the spread.", "200 °C": {"log10_of_the_rate_per_s": {"ωB97M-V": -16.6, "PBE0-D3(BJ)": -14.4, "r²SCAN-D4": -14.0, "ωB97M(2)": -17.4, "CCSD(T)": -16.0}, "spread_across_methods_in_powers_of_ten": 3.4, "in_ωB97M-V": {"set_by": "the saddle", "ΔH_kJ_per_mol": 274, "log10_of_the_prefactor_of_exp(−ΔH/RT)_per_s": 13.6}}, "300 °C": {"log10_of_the_rate_per_s": {"ωB97M-V": -11.2, "PBE0-D3(BJ)": -9.5, "r²SCAN-D4": -9.1, "ωB97M(2)": -11.9, "CCSD(T)": -10.7}, "spread_across_methods_in_powers_of_ten": 2.8, "in_ωB97M-V": {"set_by": "the saddle", "ΔH_kJ_per_mol": 273, "log10_of_the_prefactor_of_exp(−ΔH/RT)_per_s": 13.7}}, "400 °C": {"log10_of_the_rate_per_s": {"ωB97M-V": -7.5, "PBE0-D3(BJ)": -6.0, "r²SCAN-D4": -5.7, "ωB97M(2)": -8.0, "CCSD(T)": -7.1}, "spread_across_methods_in_powers_of_ten": 2.4, "in_ωB97M-V": {"set_by": "the saddle", "ΔH_kJ_per_mol": 273, "log10_of_the_prefactor_of_exp(−ΔH/RT)_per_s": 13.7}}}, "species": [{"species": "AlH3(NMe3)", "name": "trihydrido(trimethylamine)aluminium", "formula": "C3H12AlN", "spin": "singlet", "starts_relaxed": {"by the learned potential": 32, "by DFT, until clearly higher": 1}, "in_PBE0-D3(BJ)": {"bonds_to_the_centre": [{"ligand": "H", "count": 3, "distances_Å": {"Al–H": 1.604}, "bond_order": 0.91, "relaxed_force_constant_N_per_m": 191, "ligand's_intrinsic_charge_e": -0.26}, {"ligand": "NMe3", "count": 1, "distances_Å": {"Al–N": 2.051}, "bond_order": 0.41, "relaxed_force_constant_N_per_m": 120, "ligand's_intrinsic_charge_e": 0.27}], "angles_degrees": {"H–Al–H": [117], "H–Al–N": [100]}, "centre's_charge_e": {"intrinsic": 0.51, "Bader": 2.27}, "dipole_moment_D": 5.13, "highest_filled_level_eV": -7.35, "orbital_gap_eV": 6.91, "zero_point_energy_kJ_per_mol": 377.9, "entropy_at_298_K_J_per_mol_K": 344, "strongest_harmonic_infrared_bands_[cm⁻¹,km/mol]": [[761, 884], [1500, 46], [1825, 623], [1844, 48], [3034, 98]], "atoms_Å": "Al 0.000 0.000 0.000; H -0.174 0.945 -1.284; H 1.366 -0.833 0.115; H -1.328 -0.677 0.594; C -0.821 2.321 1.496; N 0.338 1.425 1.436; C 0.528 0.757 2.728; C 1.543 2.181 1.077; H -0.963 2.790 0.523; H -0.671 3.095 2.257; H -1.710 1.741 1.739; H 0.712 1.493 3.518; H -0.365 0.181 2.967; H 1.376 0.077 2.659; H 1.395 2.650 0.105; H 1.751 2.952 1.827; H 2.389 1.498 1.013"}}, {"species": "AlH(NMe3)", "name": "hydrido(trimethylamine)aluminium", "formula": "C3H10AlN", "spin": "singlet", "spins_tried": ["singlet", "triplet"], "starts_relaxed": {"by the learned potential": 46, "by DFT, until clearly higher": 2}, "in_PBE0-D3(BJ)": {"bonds_to_the_centre": [{"ligand": "H", "count": 1, "distances_Å": {"Al–H": 1.676}, "bond_order": 0.9, "relaxed_force_constant_N_per_m": 139, "ligand's_intrinsic_charge_e": -0.28}, {"ligand": "NMe3", "count": 1, "distances_Å": {"Al–N": 2.207}, "bond_order": 0.38, "relaxed_force_constant_N_per_m": 58, "ligand's_intrinsic_charge_e": 0.22}], "angles_degrees": {"H–Al–N": [84]}, "centre's_charge_e": {"intrinsic": 0.07, "Bader": 0.82}, "dipole_moment_D": 4.83, "highest_filled_level_eV": -4.59, "orbital_gap_eV": 3.51, "zero_point_energy_kJ_per_mol": 336.4, "entropy_at_298_K_J_per_mol_K": 350, "strongest_harmonic_infrared_bands_[cm⁻¹,km/mol]": [[679, 112], [846, 54], [1499, 99], [1562, 580], [3017, 141]], "atoms_Å": "Al 0.000 0.000 0.000; H -1.632 -0.047 -0.378; C -1.518 1.415 2.148; N -0.537 1.810 1.141; C -1.115 2.770 0.205; C 0.650 2.374 1.781; H -2.400 1.016 1.650; H -1.800 2.265 2.782; H -1.090 0.637 2.785; H -2.007 2.337 -0.244; H -0.392 2.985 -0.585; H -1.370 3.711 0.708; H 0.396 3.273 2.355; H 1.092 1.633 2.446; H 1.388 2.627 1.020"}}, {"species": "H2", "name": "hydrogen", "formula": "H2", "smiles": "[H][H]", "spin": "singlet"}], "run_times": ["search over shapes, conformers and spins, with the learned potential OrbMol-v2, 3 runs (2 to 17 atoms): 10 to 85 s each on 4 vCPUs (AMD EPYC).", "PBE0-D3(BJ) relaxations and vibrations, in the DFT code (17 atoms): 55 s on 8 vCPUs (AMD EPYC).", "single points in four functionals, with PBE0's charges and bond orders, in the DFT code, 2 runs (17 atoms): 51 to 83 s each on 8 vCPUs (AMD EPYC).", "PBE0-D3(BJ) relaxations and vibrations, in the DFT code, 2 runs (2 to 15 atoms): 3 to 108 s each on 4 vCPUs (AMD EPYC).", "single points in four functionals, with PBE0's charges and bond orders, in the DFT code, 2 runs (2 to 15 atoms): 10 to 161 s each on 4 vCPUs (AMD EPYC).", "CCSD(T) in a triple-zeta basis, and MP2 in a quadruple-zeta one, in the DFT code, 3 runs (15 to 17 atoms): 53 to 61 s each on 16 vCPUs (AMD EPYC).", "CCSD(T) in a triple-zeta basis, and MP2 in a quadruple-zeta one, in the DFT code (2 atoms): 3 s on 4 vCPUs (AMD EPYC).", "search for the saddle point, with the learned potential OrbMol-v2 (17 atoms): 186 s on 4 vCPUs (AMD EPYC).", "PBE0-D3(BJ) saddle search and vibrations, in the DFT code (17 atoms): 60 s on 8 vCPUs (AMD EPYC)."]}